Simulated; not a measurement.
{"material": "amorphous Ta₅₄Al₂₉Ti₁₇ oxide", "nominal_atomic_percent": {"Al": 9.28, "O": 68.0, "Ta": 17.28, "Ti": 5.44}, "how_its_cells_were_made": "The learned potential PET-MAD-S 1.6 cooled 6 melts of about 99 atoms (starting temperature 4000 to 4500 K) at 88 to 99 K/ps, with its pressure corrected to DFT's, to 45% of their starting temperature, and then to 300 K in a few ps. VASP, in r²SCAN+rVV10 without spin, then relaxed each glass's atoms and volume at 0 K. Springs kept the hot anions from pairing. So fast a quench leaves more disorder than a real glass has, and the composition may really crystallise or unmix.", "cell": "Number 3 of 6. One cell's values scatter about the glass's.", "atoms_in_the_cell": {"Al": 9, "O": 66, "Ta": 17, "Ti": 5}, "structure": {"method": "A learned potential's quench, last relaxed in r²SCAN+rVV10 by our DFT code.", "cubic_cell_side_angstrom": 10.536, "positions_angstrom": {"Al": [[9.73, 3.71, 3.64], [8.41, 4.66, 1.03], [3.82, 7.26, 7.53], [5.61, 9.67, 7.02], [3.26, 4.87, 2.49], [7.21, 3.38, 9.37], [0.99, 4.75, 6.64], [6.79, 2.57, 4.73], [3.8, 1.27, 6.51]], "O": [[2.01, 1.25, 6.6], [3.24, 7.93, 5.97], [10.15, 6.15, 8.97], [4.98, 8.43, 8.14], [0.87, 6.44, 6.18], [6.06, 2.88, 3.25], [4.6, 0.48, 7.92], [0.19, 2.54, 4.43], [0.51, 1.2, 1.38], [5.35, 3.83, 9.38], [8.81, 7.55, 3.28], [4.59, 10.36, 5.6], [4.13, 0.86, 0.88], [7.63, 1.8, 8.69], [2.3, 3.41, 2.91], [7.29, 10.03, 7.43], [2.09, 9.38, 1.5], [9.53, 0.03, 3.47], [2.43, 7.13, 8.58], [7.64, 7.89, 9.15], [8.92, 3.51, 10.13], [4.46, 6.2, 1.76], [9.52, 6.03, 1.18], [10.33, 5.37, 3.64], [0.87, 8.4, 3.8], [4.36, 3.71, 1.46], [8.2, 10.52, 0.68], [1.38, 7.06, 0.66], [2.13, 6.29, 2.73], [1.0, 4.2, 0.28], [3.99, 2.94, 7.31], [3.95, 2.27, 4.98], [0.9, 9.28, 6.87], [6.15, 8.48, 5.72], [6.67, 2.56, 0.52], [7.24, 5.7, 4.61], [9.89, 0.87, 6.46], [8.32, 3.41, 4.64], [9.84, 4.34, 6.48], [6.04, 7.52, 3.53], [10.1, 8.8, 1.6], [3.26, 5.1, 10.19], [6.94, 8.23, 1.17], [9.03, 8.78, 5.67], [5.49, 0.35, 2.88], [6.14, 3.7, 5.92], [5.25, 6.51, 9.7], [3.81, 8.61, 3.19], [7.37, 5.29, 10.13], [8.19, 6.56, 6.69], [4.35, 4.98, 4.02], [7.63, 4.47, 7.92], [6.81, 5.07, 1.83], [2.14, 10.2, 9.07], [7.16, 1.01, 5.3], [3.13, 2.0, 9.55], [4.09, 8.7, 0.23], [9.71, 10.19, 8.83], [5.99, 10.15, 9.82], [4.31, 5.65, 6.99], [1.95, 0.52, 3.77], [2.23, 4.06, 5.58], [9.35, 3.4, 1.97], [7.35, 9.47, 3.8], [1.77, 4.47, 8.21], [0.41, 1.92, 9.13]], "Ta": [[1.55, 5.93, 9.67], [8.35, 6.23, 8.63], [1.44, 8.06, 5.62], [0.1, 6.78, 2.45], [5.86, 8.22, 10.11], [7.91, 0.07, 9.11], [8.31, 9.26, 2.05], [5.27, 9.46, 4.01], [0.81, 10.26, 2.49], [0.74, 0.43, 7.9], [3.84, 0.15, 9.7], [7.68, 7.6, 4.9], [2.02, 2.37, 4.39], [10.5, 2.72, 0.26], [4.29, 4.2, 5.86], [5.38, 2.09, 1.72], [8.77, 0.06, 5.27]], "Ti": [[8.13, 4.63, 6.13], [5.36, 5.07, 0.28], [3.46, 3.61, 8.96], [5.89, 5.77, 3.22], [3.06, 7.82, 1.7]]}}, "density": {"method": "The volume that VASP's r²SCAN+rVV10 gave after the learned potential's quench.", "known_error": "It was 4% from the measured density (root mean square) in 45 oxide glasses and dense films.", "g_per_cm3": 6.55}, "thermal_conductivity": {"method": "Calculated by the harmonic theory of Allen and Feldman, in r²SCAN+rVV10 without spin, by our plane-wave PAW DFT code. That relaxed the cell's atoms again at its volume, to 0.003 eV/Å, and found its force constants by perturbation theory, at 500 eV and Γ. They were interpolated to 4×4×4 wavevectors, with the long-ranged forces of the Born charges. A mode's diffusivity sums its couplings to the others by the heat flux, and we gave that sum's delta function a Gaussian's standard deviation of 1.3 meV, which is four spacings of the lower half of the modes. The modes have Bose–Einstein statistics, and the structure is frozen at every temperature. Anharmonicity, the long free paths of sound waves, any electrons' heat and a film's interfaces are left out.", "known_error": "It usually reads low, and it failed its check on films. For about 55 bulk oxide glasses at room temperature, it gave a median 0.8 of the measured value, and 0.65 to 1.1 for eight in ten. About a quarter of those were measured as diffusivities, which we multiplied by our own heat capacities. For 19 oxide and nitride films the median was 0.8 too, but that range was 0.5 to 1.6, and it predicted the changes between one laboratory's films no better than assuming none. In–Zn and In–Ga–Zn oxides read 0.45 to 0.75, and no oxide of Hf or Zr could be checked. Other temperatures are nearly unchecked, and the cold values can be much lower still, as Si₃N₄'s was at 100 K.", "at_300_k_w_per_m_k": 0.856, "along_x_y_and_z_at_300_k_w_per_m_k": [0.837, 0.851, 0.879], "by_temperature_w_per_m_k": {"100 K": 0.388, "150 K": 0.561, "200 K": 0.69, "250 K": 0.785, "300 K": 0.856, "400 K": 0.949, "500 K": 1.0, "600 K": 1.04}}, "dielectric_response": {"method": "Perturbation theory in r²SCAN+rVV10 by our DFT code, on a shifted 2×2×2 mesh, with the ions' part from the harmonic modes at Γ. One soft mode can dominate that part in a cell.", "known_error": "These weren't themselves checked against measurements. In 356 oxide cells both constants were a median 2% above those of a method in VASP, whose static constant erred by about 25% against measured oxides. That one was 1.6 to 1.8 times too high for five of nine films with much La or Zr, and only 0.4 to 0.6 of the four highest measured constants, those of Nb₂O₅, SrTa₂O₆, LaLuO₃ and a bismuth borate.", "electronic_dielectric_constant": 4.33, "static_dielectric_constant": 19.1, "mean_born_charges_e": {"Al": 3.36, "O": -2.38, "Ta": 5.98, "Ti": 4.97}}, "run_times": ["r²SCAN+rVV10 relaxation, perturbation theory with a field and Allen–Feldman sums in our DFT code (97 atoms): 461 s on 16 vCPUs (AMD EPYC)."]}